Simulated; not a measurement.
{"formula": "Sr3Mn2NbO9", "space_group": "P-3m1", "property": "magnetic ordering temperature, exchange couplings and magnons", "method": {"name": "r²SCAN+U (U = 1.7 eV on Mn) fit to collinear orders' energies, with a classical Monte Carlo", "program": "The DFT code and UppASD 6.0.2", "known_error": "On oxides and fluorides with a U it was mostly too low, and came within a quarter of the measured ordering temperature for 7 of 9 in our first test but only 1 of 11 in a second, where it gave 0.1 to 2 times the measured one, and it was far too high for a ferromagnetic iodide."}, "notes": ["Those differ slightly, which adds to the error of any difference between the runs, and can by itself fail a check.", "These values belong to the calculated collinear order, which may well not be the real one, and another order would have others.", "The couplings are from the energies of collinear orders, with the relaxed crystal held. 12 runs were made, in cells of up to 30 atoms. The k-meshes have 60 to 135 points. The order's distortion, which is averaged out of the structure, is left out of these runs too. It lowers the calculated order, so the model can understate that order's stability and its ordering temperature.", "The Curie–Weiss temperature is much rougher than an ordering temperature, and can have the wrong sign where couplings compete.", "With the same couplings, quantum spins S would have mean-field and Curie–Weiss temperatures (S + 1)/S times as large as these classical ones.", "With a U the couplings and magnons may still be too strong. Classical spins order too low, which can hide that in the temperature.", "The remaining notes are on the crystal's structure and ground state.", "In our tests on oxides, the gap in r²SCAN with a U missed measured ones by 0.5 eV on average, and was about as often too wide as too narrow.", "r²SCAN+U can choose the wrong magnetic order, or give one to a crystal that really has none."], "caution": "Some of these results are doubtful; see the notes after them.", "structure": {"cell": {"a": 5.526, "c": 6.791}, "sites": [["Sr", "1a", 0, 0, 0], ["Sr", "2d", "1/3", "2/3", 0.3204], ["Mn", "2d", "1/3", "2/3", 0.8411], ["Nb", "1b", 0, 0, 0.5], ["O", "3e", 0.5, 0, 0], ["O", "6i", 0.1678, 0.8322, 0.6684]], "relaxed_in": "r²SCAN+U (U = 1.7 eV on Mn)", "starting_structure": "a calculated one from the Alexandria database"}, "values": {"neel_temperature_K": null}, "ground_state": {"method": "r²SCAN+U", "program": "dft", "energy_above_hull_meV_per_atom": 0, "magnetic_order": "antiferromagnetic"}, "notes_on_the_results": {"notes": ["The fit is too poor for any of the figures below to be given as a value. Such a misfit comes from couplings of more than two spins, from orbitals that are filled differently in different orders, or from longer couplings than could be fitted.", "They are fitted to E = −Σ J e·e over pairs of unit vectors, so a positive J favours parallel spins. There are 5 couplings, out to 6.8 Å, which take in those of longer bonds. Of the couplings, 2 are too small to tell from none, and taken as none. The fit misses the energies by 23 meV per spin, where those energies span 330 meV per spin. The spins are Mn 3.5 μB, by the orders' net moments.", "The chief couplings in meV, each with the first atom's number of such neighbours and how their spins lie: Mn–Mn +77.3 (3 at 3.85 Å, 67% opposed), −20.9 (6 at 5.53 Å, 67% opposed), +16.9 (3 at 6.74 Å, parallel).", "All of one atom's couplings add up to: Mn +15.0 meV. In such a sum each counts as positive where it favours this order. In the model, parallel spins lie 71 meV per spin below this order, with the structure held.", "Cooled in UppASD, the model ends in a spiral or canted state, 71 meV per spin below this order. That gain is 90.4% of the cooled state's energy. In that state the Mn–Mn pairs at 3.85 Å that are opposed in this order have a mean cosine of +1.00, and the Mn–Mn pairs at 5.53 Å that are opposed in this order have a mean cosine of +1.00.", "In a classical Monte Carlo (UppASD) the cooled state orders at 103 K, against 609 K in mean field. That state isn't the collinear order that was calculated. In one direction its order has next to no stiffness, since its layers or chains are hardly coupled or since couplings cancel, and a lone layer or chain of such spins never quite orders. So the Monte Carlo's figure is only an estimate: the temperature at which the order spreads across the finite sample that was simulated, or across one of its layers. Whether and where the real crystal orders would depend on its anisotropy and on quantum fluctuations, which are left out. The Curie–Weiss temperature is +609 K.", "The remaining notes are on the crystal's structure and ground state.", "In its magnetic order, a distortion strains the crystal by up to 2.5% and shifts atoms by up to 0.06 Å, which is averaged out in the structure that is given."]}, "run_times": {"this_property": ["r²SCAN+U single point, 10 runs (30 atoms, spin-polarised): from 10 s (81 k-points) to 32 s (60 k-points) on 16 vCPUs (AMD EPYC), summing to 2.9 min.", "r²SCAN+U single point (15 atoms, 135 k-points, spin-polarised): 19 s on 4 vCPUs (AMD EPYC).", "r²SCAN+U single point (15 atoms, 135 k-points, spin-polarised): 41 s on 4 vCPUs (AMD EPYC).", "UppASD, classical Heisenberg Monte Carlo temperature scan with the model's ground state (4 spins and 24 couplings per cell, supercells of some thousands of spins): 62 s on 16 vCPUs (Intel Xeon).", "Together these used 67 vCPU-minutes."]}}